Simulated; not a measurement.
{"formula": "SrGa2Sb2O7", "space_group": "R32", "property": "infrared spectrum", "method": {"name": "r²SCAN, from the harmonic vibrations at Γ and the Born charges", "program": "dft", "known_error": "In our tests of r²SCAN on 200 measured infrared and Raman lines of 41 crystals, half of the frequencies were within 1.6% and nine in ten within 7%, soft ones worst, but no intensity was compared with a measurement."}, "notes": ["By symmetry, the optical modes are 5A1, seen in Raman spectra alone; 6A2, seen in infrared spectra alone; and 11E, seen in both Raman and infrared spectra.", "Only a few kinds of bond are examined in naming a mode's motion, so it may also stretch others.", "The lines are at their harmonic, transverse frequencies. Stability away from Γ wasn't calculated. Intensities are areas, averaged over directions and for a mole of the formula as it's written. A relative one has the largest as 100, and is null where symmetry forbids the line. Brackets give the direction of the field that is absorbed. Only the main shares of the kinetic energy are given.", "The values leave out spin–orbit coupling.", "The remaining notes are on the crystal's structure and ground state.", "The gap in r²SCAN is typically 20 to 30% too narrow, by our tests."], "caution": "Some of these results are doubtful; see the notes after them.", "values": {"infrared_active_lines": 17, "strongest_line_cm-1": 618, "its_intensity_km_per_mol": 2477, "total_intensity_km_per_mol": 6742, "highest_polar_longitudinal_frequency_cm-1": 910, "lines": [{"frequency_cm-1": 36, "symmetry": "E (⊥ c)", "relative_intensity": 4, "raman_active": true, "kinetic_energy": "O 60%, Sb 23%, Ga 17%"}, {"frequency_cm-1": 60, "symmetry": "E (⊥ c)", "relative_intensity": 4, "raman_active": true, "kinetic_energy": "O 48%, Sb 45%"}, {"frequency_cm-1": 118, "symmetry": "A1", "relative_intensity": null, "raman_active": true, "kinetic_energy": "Sb 85%"}, {"frequency_cm-1": 120, "symmetry": "E (⊥ c)", "relative_intensity": 8, "raman_active": true, "kinetic_energy": "Sr 81%"}, {"frequency_cm-1": 143, "symmetry": "A2 (∥ c)", "relative_intensity": 0, "raman_active": false, "kinetic_energy": "Ga 61%, Sb 26%"}, {"frequency_cm-1": 152, "symmetry": "A2 (∥ c)", "relative_intensity": 7, "raman_active": false, "kinetic_energy": "Sr 74%"}, {"frequency_cm-1": 186, "symmetry": "E (⊥ c)", "relative_intensity": 0, "raman_active": true, "kinetic_energy": "O 62%, Ga 20%, Sb 18%"}, {"frequency_cm-1": 201, "symmetry": "E (⊥ c)", "relative_intensity": 4, "raman_active": true, "kinetic_energy": "O 56%, Sb 25%, Ga 17%"}, {"frequency_cm-1": 231, "symmetry": "A2 (∥ c)", "relative_intensity": 0, "raman_active": false, "kinetic_energy": "O 83%"}, {"frequency_cm-1": 250, "symmetry": "A1", "relative_intensity": null, "raman_active": true, "kinetic_energy": "O 86%"}, {"frequency_cm-1": 259, "symmetry": "E (⊥ c)", "relative_intensity": 0, "raman_active": true, "kinetic_energy": "Ga 45%, O 43%"}, {"frequency_cm-1": 270, "symmetry": "E (⊥ c)", "relative_intensity": 28, "raman_active": true, "kinetic_energy": "O 58%, Ga 34%"}, {"frequency_cm-1": 288, "symmetry": "A1", "relative_intensity": null, "raman_active": true, "kinetic_energy": "Ga 82%, O 18%"}, {"frequency_cm-1": 516, "symmetry": "A2 (∥ c)", "relative_intensity": 41, "raman_active": false, "kinetic_energy": "O 85%"}, {"frequency_cm-1": 518, "symmetry": "E (⊥ c)", "relative_intensity": 10, "raman_active": true, "kinetic_energy": "O 83%"}, {"frequency_cm-1": 534, "symmetry": "E (⊥ c)", "relative_intensity": 47, "raman_active": true, "kinetic_energy": "O 83%"}, {"frequency_cm-1": 594, "symmetry": "A1", "relative_intensity": null, "raman_active": true, "kinetic_energy": "O 86%"}, {"frequency_cm-1": 616, "symmetry": "E (⊥ c)", "relative_intensity": 2, "raman_active": true, "kinetic_energy": "O 91%", "motion": "stretches Ga–O"}, {"frequency_cm-1": 618, "symmetry": "E (⊥ c)", "relative_intensity": 100, "raman_active": true, "kinetic_energy": "O 91%", "motion": "stretches Ga–O"}, {"frequency_cm-1": 709, "symmetry": "A2 (∥ c)", "relative_intensity": 1, "raman_active": false, "kinetic_energy": "O 95%", "motion": "stretches Ga–O"}, {"frequency_cm-1": 720, "symmetry": "A1", "relative_intensity": null, "raman_active": true, "kinetic_energy": "O 95%"}, {"frequency_cm-1": 889, "symmetry": "A2 (∥ c)", "relative_intensity": 16, "raman_active": false, "kinetic_energy": "O 94%", "motion": "stretches Ga–O"}]}, "structure": {"cell": {"a": 5.422, "c": 23.914}, "sites": [["Sr", "3a", 0, 0, 0], ["Ga", "6c", 0, 0, 0.4249], ["Sb", "6c", 0, 0, 0.2232], ["O", "3b", 0, 0, 0.5], ["O", "18f", 0.0102, 0.6267, 0.9343]], "relaxed_in": "r²SCAN", "starting_structure": "a calculated one, made by putting other elements into a structure from the Materials Project or the Crystallography Open Database and relaxing it with the learned potential PET-OMat"}, "ground_state": {"method": "r²SCAN", "program": "dft", "energy_above_hull_meV_per_atom": 32, "magnetic_order": "none"}, "notes_on_the_results": {"notes": ["The Born charges, as means over directions and each element's atoms, are 2.69 for Sr, 2.76 for Ga, 2.63 for Sb and −1.92 for O. A line's dipole needn't follow from the mean Born charges, since their principal values run from 1.96 to 2.96 for Sb and from −2.96 to −1.03 for O.", "The polar mode at 36 cm⁻¹ is so soft that a small error in the forces would move it far."]}, "run_times": {"this_property": ["r²SCAN DFPT Γ-point phonons, permittivity and Born charges with their ground state (12 atoms, 49 k-points, further k-points of its own for the field's response): 15 s on 16 vCPUs (AMD EPYC)."]}}